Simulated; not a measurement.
{"formula": "Mn2CoIr", "space_group": "I-4m2", "property": "optical response and colour of a metal", "method": {"name": "r²SCAN", "program": "dft", "known_error": "In our tests on 21 metals, its reflectance near 633 nm missed the measured one by 4 percentage points in the median, but by 19 to 28 in copper, TiN and AuAl₂, and in an earlier test by 38 in VN."}, "notes": ["The spectrum is that of independent particles, without local fields or spin–orbit coupling. The free electrons' damping isn't calculated, but taken as 0.1 eV. The transitions between bands are smeared by 0.1 eV, and their lifetimes, which would smooth peaks and dips, are left out.", "A reflectance is a flat surface's at normal incidence, and the colour is that of its mirror reflection in daylight. They and ε are means over polarisations. The film is free-standing and has that mean ε, and the sunlight is AM1.5G. The sphere is far smaller than the wavelength, and a value for a range is a mean over photon energy. The dip is the lowest clear local minimum from 390 to 750 nm, and its place is only rough.", "These are the figures of the magnetic order that is given, and can change much with that order. The plasma energy and colour can be far off if the moments are false.", "The lowest plasmon is taken as the first energy at which ε₁ rises through zero with an ε₂ under 2, or under 5 if that zero is sharp. The strongest peak of energy loss can lie far higher. Over 8 eV ε₁ often grazes zero, so the plasmon can be many eV wide, and another zero could have counted. Its energy hasn't been tested against measurement.", "The remaining notes are on the crystal's structure and ground state.", "r²SCAN puts the magnetic metals Cr, Fe and Co too low in energy beside many of their compounds, so one that has been made can seem unstable, most of all where that element is among its competing phases.", "r²SCAN can give a metal moments that are too large, or that the real one lacks, and can choose the wrong order.", "r²SCAN's large moments on Mn made several metals' volumes over 5% too large in our tests."], "structure": {"cell": {"a": 3.811, "c": 7.205}, "sites": [["Mn", "2a", 0, 0, 0], ["Mn", "2c", 0, 0.5, 0.25], ["Co", "2b", 0, 0, 0.5], ["Ir", "2d", 0, 0.5, 0.75]], "relaxed_in": "r²SCAN", "starting_structure": "a calculated one from the Alexandria database"}, "values": {"unscreened_plasma_energy_of_free_electrons_eV": 4.21, "least_unscreened_plasma_energy_over_polarisations_eV": 4.11, "polarisation_of_plasmon_and_onset": "none, as they are those of the mean ε", "lowest_plasmon_eV": 22.07, "interband_onset_eV": null, "reflectance_percent": {"450 nm": 59, "550 nm": 54, "633 nm": 57, "650 nm": 59}, "permittivity_at_633_nm": {"ε1": 0.28, "ε2": 24}, "dip_in_reflectance": {"wavelength_nm": 570, "reflectance_percent": 53}, "interband_ε2": {"0.5 eV": 34, "0.75 eV": 30, "1 eV": 36, "1.25 eV": 41, "1.5 eV": 40, "2 eV": 23, "3 eV": 22, "5 eV": 7.8}, "colour_CIELAB": {"L*": 79, "a*": 1, "b*": -4, "C*": 4}, "sunlight_absorbed_by_an_opaque_piece_percent": 40, "daylight_through_a_10_nm_film_percent": 17, "width_of_hyperbolic_range_eV": 0.0, "absorption_of_a_small_sphere_in_water_um2_per_um3": {"400 to 700 nm": 10, "700 to 1350 nm": 3.3}, "mean_interband_ε2_from_800_to_2500_nm": 36}, "ground_state": {"method": "r²SCAN", "program": "dft", "energy_above_hull_meV_per_atom": 79, "magnetic_order": "ferrimagnetic"}, "notes_on_the_results": {"notes": ["The free electrons' plasma energy is 4.21 eV (4.1 across c and 4.4 along c). The mean ε₁ first rises through zero at 0.66 eV, but with an ε₂ of 33 that is too damped to count as a plasmon. The lowest zero that is sharp, or has little loss, is the plasmon at 22.07 eV.", "Up to 8 eV, the mean ε₂ of the transitions between bands has local peaks of 41 at 1.3 eV and 29 at 2.5 eV. It is already over 1 at 0.3 eV, the lowest energy that is looked at, so no onset is given. A clear window, in which it stays under 1 just above the plasmon, is looked for only where the plasmon lies under 5 eV.", "At 633 nm, by axis, ε is 3.1 + 26i across c and −5.5 + 21i along c. Depending on the polarisation, it reflects 56% across c and 60% along c, a contrast of 4 points.", "The absorption of a small sphere of it in water has no strong, clear peak between 0.5 and 5 eV, but rises to 65 μm² per μm³ by 5 eV. The sphere's plasmon needs ε₁ near −3.5 and a small ε₂.", "From 1.33 eV to 2.10 eV, ε₁ is negative for one polarisation and positive for another, and that is the widest of several such stretches. But to count as hyperbolic it has to be larger in size than ε₂ in both, and no such range is 0.05 eV wide. Within that stretch it comes nearest at 1.55 eV, where ε is 12 + 39i across c and −12 + 39i along c.", "The remaining notes are on the crystal's structure and ground state.", "Another structure of this formula, one built by analogy with a form of Mn₂RhIr, in space group Fm-3m, lies 21 meV per atom below the crystal."]}, "run_times": {"this_property": ["r²SCAN single point with independent-particle optics (4 atoms, 3,888 k-points, 972-point k-mesh for the optics, 72 bands, k·p interpolation between the k-points, spin-polarised): 2.1 min on 4 vCPUs (AMD EPYC)."]}}